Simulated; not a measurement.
{"formula": "Ni2AlO4", "space_group": "Fd-3m", "property": "surface energy and work function", "of": {"face": "(1 1 1)", "terminations": ["Ni, with Al at 0.58 Å beneath it as cut", "Al, with 4 O at 0.61 Å beneath it as cut"]}, "method": {"name": "r²SCAN on a slab", "program": "dft", "known_error": "In our r²SCAN tests on four faces of Fe and Ni, work functions were 0.25 to 1.0 eV too low, and Fe's mean surface energy matched measurement; other magnets' are untested."}, "notes": ["The slab was started in the crystal's magnetic order, and no other was tried at the face.", "The surface stress is rough: in our test on one face of a metal, it went from 0.8 to 1.9 N/m with the mesh and the thickness.", "The moments are sizes, for each element's outermost atoms, however deep those lie. Each is within a sphere whose radius is about 0.4 of its atom's shortest bond, so a change in that bond at the face changes the value by that alone.", "The cut breaks 10.6 Ni–O (2.00 Å) and 7.1 Al–O (1.80 Å) bonds per nm², for the two new faces together.", "The slab's two sides differ, so its energy and stress are their means, and any pair of numbers is in the order of the terminations.", "The slab's atoms weren't shaken in DFT, so any distortion that orders the orbitals at the face may have been missed. In our tests with a U on six faces whose ions have a choice of orbitals, shaking lowered two surface energies, by 12 and 23%.", "The slab is bare and stoichiometric. A learned potential (PET-OMat) chose its cut and starting positions, from which r²SCAN relaxed it, with its middle held. A reconstruction may have been missed, and no other thickness was tried.", "The remaining notes are on the crystal's structure and ground state.", "Without a U, r²SCAN can turn an insulating oxide or halide with moments into a metal.", "r²SCAN can give a metal moments that are too large, or that the real one lacks, and can choose the wrong order."], "caution": "Some of these results are doubtful; see the notes after them.", "values": {"mean_surface_energy_J_per_m2": 2.04, "work_function_eV": [3.37, 5.82], "mean_tensile_surface_stress_averaged_over_directions_N_per_m": -1.3, "outer_atoms_move_out_from_slab_middle_A": [{"Ni": -0.1}, {"Al": -0.51}], "moment_within_spheres_of_topmost_atoms_μB": [{"Ni": 1.54}, {"Ni": 0.97}], "their_moment_within_spheres_in_the_crystal_μB": [{"Ni": 1.34}, {"Ni": 1.34}]}, "structure": {"origin_choice": 2, "cell": {"a": 8.091}, "sites": [["Ni", "16c", 0, 0, 0], ["Al", "8b", 0.375, 0.375, 0.375], ["O", "32e", 0.2468, 0.2468, 0.2468]], "relaxed_in": "r²SCAN", "starting_structure": "a calculated one from the Materials Project", "slab": {"atoms": 42, "thickness_A": 14.0, "surface_cell": {"a": 5.72, "b": 5.72, "gamma": 120.0}}}, "ground_state": {"method": "r²SCAN", "program": "dft", "energy_above_hull_meV_per_atom": 57, "magnetic_order": "ferromagnetic", "kind_of_order_is_decided_in_this_method": false}, "notes_on_the_results": {"notes": ["In r²SCAN+U (U = 2.4 eV on Ni) the crystal is a metal. Here it's relaxed and cut without the U, which our slabs keep only for closed shells, or for magnets with a clear gap. The slab's d or f electrons may still have settled in other orbitals than the crystal's, which isn't checked directly.", "Another cut of this face gives 1.87 J/m².", "The remaining notes are on the crystal's structure and ground state.", "Another structure of this formula, one from the Materials Project in space group Imma, lies 10 meV per atom below the crystal.", "The magnetic order is undecided, since the lowest states are too close to rank with confidence."]}, "run_times": {"this_property": ["The learned potential PET-OMat, first guess at the structure, which DFT may not use (14 atoms): 13 s on 4 vCPUs (AMD EPYC).", "The learned potential PET-OMat, screening and relaxations of candidate slabs, 4 runs: from 74 s (at most 96 atoms, 1 face) to 4.8 min (at most 155 atoms, 2 faces) on 16 vCPUs, summing to 14 min.", "r²SCAN relaxation in a fixed cell (42 atoms, 49 k-points, spin-polarised, cell with vacuum, 7 steps): 6 s on one H100 GPU.", "r²SCAN relaxation in a fixed cell (84 atoms, 25 k-points, spin-polarised, cell with vacuum, 6 steps): 1.8 min on 16 vCPUs (AMD EPYC).", "r²SCAN single point, 2 runs (spin-polarised, cell with vacuum): 1.7 min (42 atoms, 100 k-points) and 2.0 min (84 atoms, 49 k-points) on 16 vCPUs (AMD EPYC).", "r²SCAN single point, 2 runs (spin-polarised): 2.8 min (14 atoms, 1,700 k-points) and 4.6 min (28 atoms, 833 k-points) on 4 vCPUs (AMD EPYC).", "r²SCAN relaxation in a fixed cell, 4 runs (spin-polarised, cell with vacuum): from 76 s (42 atoms, 49 k-points, 6 steps) to 3.3 min (56 atoms, 35 k-points, 8 steps) on 16 vCPUs (AMD EPYC), summing to 10 min.", "r²SCAN single point, 7 runs (spin-polarised): from 36 s (14 atoms, 1,400 k-points) to 3.3 min (84 atoms, 60 k-points, cell with vacuum) on 16 vCPUs (AMD EPYC), summing to 13 min.", "Together these used 12 vCPU-hours and 6 s of an H100.", "These runs were for 6 cuts of its faces together."]}}